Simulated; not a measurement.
{"material": "amorphous Al₆₆Na₃₄ oxide", "family": "silicate glasses and oxynitrides", "design": {"base": "Al", "second": "Na", "second_percent": 34, "third": null, "third_percent": 0, "fourth": null, "fourth_percent": 0, "nitrogen": 0}, "nominal_atomic_percent": {"Al": 30.56, "Na": 15.74, "O": 53.7}, "method": "The learned potential PET-MAD-S 1.6 cooled 6 melts of about 99 atoms (starting temperature 3400 to 3700 K) at 74 to 81 K/ps, with its pressure corrected to DFT's, to 45% of their starting temperature, and then to 300 K in a few ps. r²SCAN+rVV10 then relaxed each glass's atoms and volume at 0 K. Springs kept the hot anions from pairing. So fast a quench leaves more disorder than a real glass has, and the composition may really crystallise or unmix. VASP then calculated the cells in r²SCAN+rVV10 at one k-point, without spin. A cell counts as relaxed if no force is over 0.15 eV/Å. A learned potential proposes how the ions follow a strain or a field, and directions in which it slides are pinned. That can leave one cell's modulus a fifth too high. The moduli are Voigt's averages, an upper bound. Neighbours are counted within 1.32 times the cation's usual distance to its three nearest anions, and their means are over the cations. The mean bond length averages each kind of bond's median. The formation energy is from the elements' crystals and molecules, whose runs had their own cutoff and k-meshes, with no correction. The electrons' responses are plain r²SCAN's. The spectrum is of independent electrons on a finer mesh, with the empty bands raised by HSE06's shift. Tauc's line is fitted where α is 30,000 to 200,000 per cm, and no gap is given where it ends well below the cells' lowest transitions. The index is at 633 nm, from ε∞ in a finite field, with that spectrum's dispersion.", "check_against_measurements": {"summary": "Against measurements on dense films and bulk glasses of oxides and oxynitrides, this method's mean error, and its root-mean-square error in a change, were: density 1% low and 5% (45 cases); Young's modulus 18% low and 21% (29 cases); index 1% high and 3% (34 cases); dielectric constant κ 3% low and 37% (76 cases); Tauc gap 13% low and 23% (31 cases, and 1 with no value). Over amorphous materials of all sorts, they were 1% high and 2% for 50 bond lengths, and 1% high and 13% for 53 coordination numbers. No formation energy or thermal conductivity was compared.", "properties": {"density": {"bar": "met", "least_change_taken_as_resolved": "12%"}, "Young's modulus": {"bar": "missed, with an error in a change of 21% (23% among films), against a bar of 11% and 64% for predicting no change", "least_change_taken_as_resolved": "26%"}, "refractive index": {"bar": "missed, with an error in a change of 4.1% among films, against a bar of 3.5% and 19% for predicting no change", "least_change_taken_as_resolved": "7%"}, "dielectric constant κ": {"bar": "missed, with an error in a change of 37% (45% among films), against a bar of 15% and 90% for predicting no change", "least_change_taken_as_resolved": "45%"}, "Tauc gap": {"bar": "missed, with an error in a change of 23%, against a bar of 9% and 39% for predicting no change", "least_change_taken_as_resolved": "26%"}, "mean bond length": {"bar": "missed, with an error in a change of 2.7% among films, against a bar of 2% and 22% for predicting no change", "least_change_taken_as_resolved": "4%"}, "mean coordination number": {"bar": "missed, with an error in a change of 13% (15% among films), against a bar of 10% and 69% for predicting no change", "least_change_taken_as_resolved": "17%"}}}, "density_g_per_cm3": {"mean": 2.674, "standard_error": 0.007, "cells": 6}, "youngs_modulus_gpa": {"mean": 88.643, "standard_error": 3.044, "cells": 6}, "refractive_index": {"mean": 1.578, "standard_error": 0.001, "cells": 4}, "static_dielectric_constant": {"mean": 7.25, "standard_error": 0.248, "cells": 4}, "tauc_gap_ev": {"mean": 5.072, "standard_error": 0.055, "cells": 4}, "mean_coordination": {"mean": 4.475, "standard_error": 0.013, "cells": 6}, "mean_bond_length_angstrom": {"mean": 2.022, "standard_error": 0.002, "cells": 6}, "formation_energy_ev_per_atom": {"mean": -2.932, "standard_error": 0.007, "cells": 6}, "reuss_lower_bound_on_youngs_modulus_gpa": 83.264, "neighbours": {"Al": {"O": {"number": 4.104, "median_distance_angstrom": 1.768}}, "Na": {"O": {"number": 5.191, "median_distance_angstrom": 2.411}}, "O": {"Al": {"number": 2.334, "median_distance_angstrom": 1.768}, "Na": {"number": 1.525, "median_distance_angstrom": 2.411}}}, "spectrum": {"note": "Near and below the gap it includes the defect states that so fast a quench leaves.", "photon_energy_ev": [4.1, 4.6, 5.1, 5.6, 6.1, 6.6, 7.1, 7.6, 8.1], "epsilon_2": [0.0, 0.002, 0.013, 0.059, 0.201, 0.415, 0.669, 0.815, 0.922]}, "notes_on_the_results": {"remarks": ["HSE06's highest filled and lowest empty levels at Γ, which may be a defect's, lie 5.12, 4.47, 4.78, 5.03 eV apart in the cells. It puts the six levels on each side of the gap 1.09 eV further apart, on average, than r²SCAN does.", "Tauc's line is fitted to the cells' mean r²SCAN spectrum of independent electrons, raised by that much, where α is 30,000 to 200,000 cm⁻¹. α first reaches 10,000 cm⁻¹ at 5.65 eV and 100,000 cm⁻¹ at 6.90 eV.", "The cells' own indices are 1.581, 1.579, 1.575, 1.579, and those cells' mean density is 2.676 g/cm³."]}, "run_times": ["melt and quench on the learned potential PET-MAD-S 1.6 (with VASP's single points, to correct its pressure), 6 runs (99 to 100 atoms): 2,953 to 6,864 s each on 4 vCPUs (AMD EPYC, Intel Xeon).", "r²SCAN+rVV10 relaxation in VASP, 6 runs (99 to 100 atoms): 349 to 703 s each on 16 vCPUs (AMD EPYC, Intel Xeon).", "r²SCAN response to a field in VASP, 4 runs (99 to 100 atoms): 494 to 1,934 s each on 16 vCPUs (AMD EPYC, Intel Xeon).", "r²SCAN+rVV10 force constants in VASP, 4 runs (99 to 100 atoms): 808 to 1,168 s each on 16 vCPUs (AMD EPYC, Intel Xeon).", "r²SCAN+rVV10 elastic constants in VASP, 6 runs (99 to 100 atoms): 1,316 to 2,178 s each on 16 vCPUs (AMD EPYC, Intel Xeon).", "HSE06 levels in VASP, 4 runs (99 to 100 atoms): 117 to 137 s each on 16 vCPUs (AMD EPYC, Intel Xeon).", "r²SCAN optical spectrum in VASP, 4 runs (99 to 100 atoms): 408 to 636 s each on 16 vCPUs (AMD EPYC, Intel Xeon)."]}